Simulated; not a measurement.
{"formula": "Lu6Ge4O17", "space_group": "P2/c", "property": "point defect", "of": {"defect": "interstitial Lu"}, "method": {"name": "r²SCAN supercell at one k-point, searched from several starting structures in PBEsol, relaxed in VASP, given its energies by single points in our DFT code, corrected for its size, and set against HSE06's band edges", "program": "VASP 6.6.1 for the supercells' structures, with our DFT code for their energies, our DFT code for the band edges and the permittivity, and pydefect 0.10.1 for the correction", "known_error": "This sort of defect wasn't checked systematically, but donors' levels deeper than 0.1 eV were 0.4 eV from measured ones on average, and anion vacancies' 0.6 eV; formation energies were 0.5 eV off for Schottky and Frenkel pairs, nearly all in halides, and a like calculation of neutral oxygen vacancies was 0.8 eV off. All those tests but the oxygen vacancies' had VASP's energies for the supercells, and not our DFT code's. The cells weren't relaxed again in our DFT code, which would usually change the energies only slightly."}, "notes": ["Charges from +3 to +1 were calculated, in a supercell of 108 atoms whose images lie 12.0 Å apart. There, at one mean-value k-point, away from Γ, VASP relaxed eight defect structures with PBEsol, and then, with r²SCAN, the best at each charge that the defect held. A relaxation stops, often at its first step in the second functional, once it is predicted to gain under 4 meV more in the first or 8 meV in the second, and that gain is counted. One that runs out of steps may have up to 50 meV left. The size correction (after Kumagai and Oba) uses a static permittivity of 9.1 to 12.0 by axis.", "The remaining notes are on the crystal's structure and ground state.", "The gap in r²SCAN is typically 20 to 30% too narrow, by our tests."], "caution": "Some of these results are doubtful; see the notes after them.", "structure": {"cell": {"a": 10.89, "b": 6.868, "c": 10.528, "beta": 111.58}, "sites": [["Lu", "4g", 0.073, 0.1617, 0.4266], ["Lu", "4g", 0.3304, 0.4053, 0.6946], ["Lu", "4g", 0.4515, 0.2533, 0.0256], ["Ge", "4g", 0.117, 0.3613, 0.8967], ["Ge", "4g", 0.2764, 0.0761, 0.229], ["O", "2e", 0, 0.5296, 0.25], ["O", "4g", 0.0549, 0.1558, 0.9488], ["O", "4g", 0.1286, 0.1426, 0.2482], ["O", "4g", 0.1461, 0.4477, 0.5128], ["O", "4g", 0.2573, 0.1122, 0.6119], ["O", "4g", 0.2597, 0.3239, 0.8623], ["O", "4g", 0.344, 0.2764, 0.1722], ["O", "4g", 0.4005, 0.0222, 0.3872], ["O", "4g", 0.4855, 0.4229, 0.6126]], "relaxed_in": "r²SCAN", "starting_structure": "a measured one from the Crystallography Open Database"}, "values": {"host_band_gap_eV": 5.38, "stable_charges": [3, 1], "further_charges_may_be_stable": true, "transition_levels": [{"charges": "+3/+1", "above_valence_band_eV": 3.66, "below_conduction_band_eV": 1.71}], "formation_energy_with_fermi_level_at_valence_band_top_eV": {"+3": -5.39, "+2": -0.89, "+1": 1.94}, "formation_energy_with_fermi_level_in_mid_gap_eV": 2.68, "growth_for_these_energies": {"favours_the_defect": "most", "chemical_potentials_from_elements_at_0_K_eV": {"Lu": -5.19}, "in_equilibrium_with": ["the phases into which the crystal would decompose, in its place", "elemental Ge", "solid Lu₂O₃ from the Materials Project", "solid Lu₂Ge₂O₇ (structure by analogy)"]}, "opposite_growth": {"chemical_potentials_from_elements_at_0_K_eV": {"Lu": -8.0}, "in_equilibrium_with": ["the phases into which the crystal would decompose, in its place", "O₂ gas at 1000 K and 1 bar", "solid Lu₂O₃ from the Materials Project"], "adds_to_formation_energy_eV": 2.81}}, "ground_state": {"method": "r²SCAN", "program": "our DFT code", "energy_above_hull_meV_per_atom": 14, "magnetic_order": "none"}, "notes_on_the_results": {"notes": ["Aligned by the mean electrostatic potential, HSE06's valence-band top lies 0.88 eV below r²SCAN's, and its conduction-band bottom 0.36 eV above r²SCAN's, whose gap is 4.14 eV with the supercell's settings. Unless it is said below, a deep level stays put while those edges move, so its depth changes by that edge's shift.", "The formation energies and levels are from single points in our DFT code with r²SCAN, at the same k-point, on the structures that VASP relaxed: the perfect cell's and the defect's at charges of +3, +2 and +1. The elements' energies are our DFT code's too, as the chemical potentials are. The structures, the spins, the orbitals that decide which states count and the band masses are VASP's. So are r²SCAN's own gap and band edges above.", "The level (+3/+1) takes more than one electron at once (negative U), and there the charge +2 lies 0.84 eV higher.", "At a charge of +3, it has 6 O at 2.20 to 2.37 Å. At a charge of +1, it has 6 O at 2.05 to 2.34 Å, and one O atom has moved 1.6 Å off its site.", "These energies put the crystal 14 meV per atom above its competing phases of other formulas, which is within the functional's error, so it is taken as level with them, which narrows the chemical potentials' range or fixes them. From its element at 0 K, whatever else that would form, it costs 5.19 eV less.", "No run was made at a negative charge, since the search stops where PBEsol shows no level of the defect's own for more electrons, so such a state isn't ruled out. No search was made for a distortion that traps its electron on the host's atoms, and one so light is taken to stay free.", "No charge more negative than +1 was calculated. The defect may rearrange again to take more carriers, so which of those are stable isn't known.", "These numbers aren't settled, and are only for information. With the Fermi level at the valence-band top, the formation energy came out at 7.26 eV at a charge of 0. Counted from the valence-band top, the runs put the level (+1/0) at 5.32 eV.", "O₂ is taken as no richer than at 1000 K and 1 bar, and all else is at 0 K. With the Fermi level less than 1.80 eV above the valence-band top its energy is below zero, so it would form until it had pushed the Fermi level back.", "The size correction reaches 1.5 eV, so the energy at a charge of +3 is less sure. Only its likeliest places were calculated, so a lower one may have been missed. Only the nearest neighbours are listed, so longer bonds may be left out. HSE06 often makes so wide a gap too narrow, by a few tenths of an eV or, in the widest, by over 2 eV, so levels may lie further from one edge or both than is given, and one just inside the true gap may be missed. The edges' error also passes into the formation energies of charged states, and of those with a shallow or localised carrier."]}, "run_times": {"this_property": ["Our DFT code, r²SCAN single point (54 atoms, 18 k-points): 12 s on 16 vCPUs (AMD EPYC).", "Our DFT code, r²SCAN single point, 4 runs (1 k-point): from 97 s (109 atoms, spin-polarised, charged cell) to 2.5 min (108 atoms) on 4 vCPUs (Intel Xeon), summing to 8.2 min.", "Our DFT code, HSE06 single point with band energies (54 atoms, 12 k-points, bands at 2 k-points): 5.2 min on 32 vCPUs (AMD EPYC).", "Our DFT code, r²SCAN single point with band energies (54 atoms, 45 k-points, bands at 4 k-points): 24 s on 16 vCPUs (AMD EPYC).", "Our DFT code, r²SCAN DFPT Γ-point phonons, permittivity and Born charges with their ground state (54 atoms, 18 k-points, further k-points of its own for the field's response): 8.8 min on 16 vCPUs (AMD EPYC).", "pydefect, finite-size charge corrections, 11 runs: 2 to 3 s each on 4 vCPUs, summing to 28 s.", "Its runs, timed or not, include those on the perfect crystal, and any on an element, but not those behind its hull of competing phases."]}}